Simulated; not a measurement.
{"formula": "Cu2CdGeSe3S", "space_group": "Cm", "property": "point defect", "of": {"defect": "Mg on Cu's site"}, "method": {"name": "HSE06 supercell at one k-point, with the atoms held where r²SCAN left them after a search in PBEsol, and corrected for its size", "program": "VASP 6.6.1, with our DFT code for the band gap and the permittivities, and pydefect 0.10.1 for the correction"}, "notes": ["Charges from +1 to −1 were calculated, in a supercell of 48 atoms whose images lie 10.5 Å apart. There, at one mean-value k-point, away from Γ, VASP relaxed eight defect structures with PBEsol, and then, with r²SCAN, the best at each charge that the defect held. A relaxation stops, often at its first step in the second functional, once it is predicted to gain under 4 meV more in the first or 8 meV in the second, and that gain is counted. One that runs out of steps may have up to 50 meV left. The size correction (after Kumagai and Oba) uses a static permittivity of 11.6 to 12.0 by axis, from our DFT code's perturbation theory with r²SCAN. That functional gives this crystal a direct gap of only 0.30 eV, so the permittivity is a rough one, from a coarse k-mesh that avoids the points of high symmetry.", "Only the nearest neighbours are listed, so longer bonds may be left out.", "A shallow level's depth isn't the hybrid's own, since the model takes its mass and permittivity from the study in r²SCAN.", "The remaining notes are on the crystal's structure and ground state.", "r²SCAN puts Cu's and Ag's filled d levels too high, so such a compound's gap is typically 0.6 to 1.1 eV too narrow, and can close."], "caution": "Some of these results are doubtful; see the notes after them.", "values": {"host_band_gap_eV": 1.02, "stable_charges": [1, 0], "transition_levels": [{"charges": "+1/0", "above_valence_band_eV": 1.01, "below_conduction_band_eV": 0.01, "kind": "shallow donor"}]}, "structure": {"cell": {"a": 8.054, "b": 8.074, "c": 6.76, "beta": 126.05}, "sites": [["Cu", "4b", 0, 0.2356, 0], ["Cd", "2a", 0.4869, 0, 0.4781], ["Ge", "2a", 0.9993, 0, 0.4831], ["Se", "2a", 0.6307, 0, 0.2102], ["Se", "4b", 0.1311, 0.2315, 0.757], ["S", "2a", 0.0929, 0, 0.2239]], "relaxed_in": "r²SCAN", "starting_structure": "a calculated one from the Open Quantum Materials Database"}, "ground_state": {"method": "r²SCAN", "program": "our DFT code", "energy_above_hull_meV_per_atom": 9, "magnetic_order": "none"}, "notes_on_the_results": {"notes": ["VASP then ran HSE06 on two of the defect's structures and on the perfect cell, with the atoms held. Those are the states that were stable in r²SCAN or might become so, and the hybrid hasn't tested any other charge. The valence-band top is the perfect cell's highest level, moved by r²SCAN's step from its k-point to the true top, and the gap of 1.0 eV is HSE06's by our DFT code.", "As the Fermi level rises through the gap, the defect's charge goes from +1 to 0. (+1/0) is shallow: no deeper state of its electron was found, and a hydrogen-like model with a calculated band mass of 0.1 free-electron masses binds it by roughly 0.01 eV. No negative state was found to be stable in the gap.", "Counting from the valence-band top, the study from r²SCAN's energies, in the same gap, has (+1/0) shallow, about 0.01 eV from the conduction-band bottom by a hydrogen-like model.", "At a charge of +1, it has 1 S at 2.43 Å and 3 Se at 2.54 Å, where Cu had 1 S at 2.27 Å and 3 Se at 2.42 Å.", "In HSE06 some of the charge is in a band at a charge of 0, so that state is left out.", "At a charge of −1 the extra electrons spread widely from each of the search's usual starting structures that settled in PBEsol, whose conduction band lies too low. So three distorted starting structures were relaxed again at a k-point where that band lies 0.26 eV higher. None gave a settled structure with those electrons localised in the gap. A DX centre isn't ruled out.", "These further numbers aren't settled. A state at a charge of 0 isn't counted, since some of the charge is in a band. If it is counted, then by HSE06's own states, at +1 and 0, (+1/0) lies 0.69 eV inside the conduction band. The energy of so spread an electron depends on the cell. At its one k-point, the perfect crystal's lowest empty level lies 0.91 eV above the conduction-band bottom, and the electron gains up to 0.12 eV by exchange with itself."], "on_the_method": {"known_error": "Twenty donors' levels were 0.13 eV from measured ones on average, but the eight deeper than 0.1 eV were 0.3 off and the worst 1.2."}}, "run_times": {"this_property": ["Our DFT code, r²SCAN single point (8 atoms, 60 k-points): 16 s on 4 vCPUs (Intel Xeon Platinum 8175M).", "Our DFT code, HSE06 single point with band energies (8 atoms, 80 k-points, bands at 1 k-point): 80 s on 16 vCPUs (AMD EPYC).", "Our DFT code, r²SCAN single point with band energies (8 atoms, 5×5×5 k-mesh, bands at 4 k-points): 15 s on 4 vCPUs (AMD EPYC).", "Our DFT code, r²SCAN DFPT permittivity and Born charges with their ground state (8 atoms, 48 k-points): 2.5 min on 16 vCPUs (AMD EPYC).", "Our DFT code, r²SCAN DFPT Γ-point phonons with their ground state (8 atoms, 48 k-points): 15 min on 16 vCPUs (AMD EPYC).", "pydefect, finite-size charge corrections, 8 runs: 2 s each on 4 vCPUs, summing to 16 s.", "Its runs, timed or not, include those on the perfect crystal, and the semilocal search for the defect's structures."]}}